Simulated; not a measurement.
{"formula": "Mg2NbRh5B2", "space_group": "P4/mbm", "property": "orbital make-up of the electronic states", "method": {"name": "r²SCAN, with Löwdin's projections of the states", "program": "our DFT code", "known_error": "In our tests on 61 crystals, our DFT code and VASP agreed within 0.05 eV on a centre and 1 point on a share nine times in ten, but another choice of orbitals often changes a share by 10 to 60% of itself, and typically moves a centre by 0.1 eV, or by 0.3 for an early metal's d and 0.7 for a metal's p."}, "notes": ["Our DFT code projects the states on free atoms' orbitals, made orthogonal by Löwdin's method, and our own script averages over energy, so counts and shares are approximate.", "A shell's centre is the mean energy of the middle 80% of its filled states, over all its element's atoms, and its marks are the means around their 10% and 90% points. Its count includes its share of the bonds, so a formally empty shell has one too.", "Energies are from the Fermi level, and states are counted down to −12 eV, or −17 for Nb 4d and B 2p. A shell may have gaps between its marks, so its centre is a mean and needn't be a level. Weight in a distant band can pull a mark far out, and the centre too.", "Densities of states are of both spins, and are converged to about 5%, except beside narrow peaks and in dips. Those at the Fermi level are averaged over about 0.1 eV, so beside a steep edge they take in its tail.", "The rest of the states lies in shells that aren't named, such as most elements' outer s, or in no orbital, as between the atoms. Most metals' empty p shells aren't projected on, so their neighbours' counts and shares take in part of that weight."], "structure": {"cell": {"a": 9.485, "c": 2.962}, "sites": [["Mg", "4g", 0.1766, 0.6766, 0], ["Nb", "2a", 0, 0, 0], ["Rh", "2c", 0, 0.5, 0.5], ["Rh", "8j", 0.0716, 0.2196, 0.5], ["B", "4g", 0.379, 0.879, 0]], "relaxed_in": "r²SCAN", "starting_structure": "a calculated one from the Alexandria database"}, "values": {"filled_shells": {"Nb 4d": {"electrons_per_atom": 4.0, "centre_eV": -3.42, "lower_mark_eV": -5.4, "upper_mark_eV": -0.8}, "Rh 4d": {"electrons_per_atom": 8.3, "centre_eV": -3.32, "lower_mark_eV": -5.8, "upper_mark_eV": -1.5}, "B 2p": {"electrons_per_atom": 2.5, "centre_eV": -4.84, "lower_mark_eV": -6.6, "upper_mark_eV": -1.4}}, "states_at_the_fermi_level_per_eV_per_atom": 0.35, "mean_states_per_eV_per_atom_in_ranges_from_the_fermi_level": {"−1.5 to 0 eV": 0.42, "−0.3 to 0 eV": 0.23, "0 to 0.3 eV": 0.43, "0 to 1.5 eV": 0.52}, "shares_at_the_fermi_level_percent": {"Rh 4d": 45, "Nb 4d": 36, "B 2p": 7, "the rest": 12}, "states_at_the_fermi_level_per_eV_per_atom_of_its_element": {"Nb 4d": 1.26, "Rh 4d": 0.31, "B 2p": 0.12}}, "ground_state": {"method": "r²SCAN", "program": "our DFT code", "energy_above_hull_meV_per_atom": 49, "magnetic_order": "none"}, "notes_on_the_results": {"notes": ["Within 1.5 eV of the Fermi level the density of states, per eV and atom and averaged over about 0.1 eV, is highest (0.92) at the lower end of that range. Within 1.5 eV of the Fermi level it is lowest (0.20) at −0.20 eV."]}, "run_times": {"this_property": ["Our DFT code, r²SCAN single point with density of states (20 atoms, 192 k-points, 1,078-point k-mesh for the density of states): 69 s on 16 vCPUs (Intel Xeon)."]}}